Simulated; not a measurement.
{"formula": "Cs2NaRhCl6", "space_group": "Fm-3m", "property": "electric field gradients and quadrupole couplings", "method": {"name": "r²SCAN+rVV10", "program": "dft", "known_error": "In our tests on 74 crystals, 83 quadrupole couplings of various elements lay typically 10% from the measured ones, and within 25% four times in five, though small ones can be far off."}, "notes": ["The gradients are for atoms at rest. Vzz is the tensor's principal value of largest size. A coupling is the size of eQVzz/h, for the isotope's tabulated quadrupole moment Q (Stone, IAEA, INDC(NDS)-0833, 2021).", "The remaining notes are on the crystal's structure and ground state.", "In our tests on compounds of Rh, Ir, Pd, Pt or Au with oxygen or a halogen, the gap in r²SCAN+rVV10 was typically 30 to 50% narrower than HSE06's, which may itself be too wide."], "structure": {"cell": {"a": 10.195}, "sites": [["Cs", "8c", 0.25, 0.25, 0.25], ["Na", "4a", 0, 0, 0], ["Rh", "4b", 0.5, 0.5, 0.5], ["Cl", "24e", 0.2687, 0, 0]], "relaxed_in": "r²SCAN+rVV10", "starting_structure": "a calculated one from the Alexandria database"}, "values": {"sites": {"Cs": {"Vzz_1e21_V_per_m2": 0.0}, "Na": {"Vzz_1e21_V_per_m2": 0.0}, "Rh": {"Vzz_1e21_V_per_m2": 0.0}, "Cl": {"Vzz_1e21_V_per_m2": 19.6, "asymmetry": 0.0, "Vzz_axis": "along ⟨100⟩ (towards a neighbouring Rh)", "isotope": "35Cl", "quadrupole_coupling_size_MHz": 38.8, "highest_NQR_line_MHz": 19.4}}}, "ground_state": {"method": "r²SCAN+rVV10", "program": "dft", "energy_above_hull_meV_per_atom": 0, "magnetic_order": "none"}, "notes_on_the_results": {"notes": ["Among the atoms of Cl, Vzz lies along 3 different directions.", "By Löwdin's projections, Cl's p orbital along the axis of Vzz holds 1.62 electrons, and the two across it 1.90 each on average. These counts move charge from anions to cations, so they compare only between sites with like neighbours, and to about 0.03 electron. In our tests such counts followed large changes of a gradient, but not always those of about 10%."]}, "run_times": {"this_property": ["r²SCAN+rVV10 single point with electric field gradients (10 atoms, 5×5×5 k-mesh): 10 s on 4 vCPUs (Intel Xeon).", "r²SCAN+rVV10 single point (10 atoms, 5×5×5 k-mesh): 14 s on 4 vCPUs (Intel Xeon).", "Together these used 96 vCPU-seconds."]}}